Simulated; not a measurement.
{"formula": "CaAu2SiTe4", "space_group": "I222", "property": "piezoelectric response", "method": {"name": "r²SCAN+rVV10, from the Berry phases and stresses of strained cells, the Born charges and the vibrations at Γ, at 0 K, with the response to a field in r²SCAN", "program": "dft", "known_error": "In our tests of r²SCAN on three crystals like wurtzite, d₃₃ was 2 to 20% from the measured one, and a soft crystal's coefficients, or those whose electrons' and atoms' parts largely cancel, can be much further off."}, "notes": ["The coefficients are the independent ones of one domain, in Voigt's notation, with x along a and y in the plane of a and b. e is for a held strain, and d for a free crystal. Both change sign in the inverted crystal.", "The values leave out spin–orbit coupling.", "The remaining notes are on the crystal's structure and ground state.", "Without spin–orbit coupling, a narrow gap in r²SCAN+rVV10 of a compound of Sb, Te, Hg or Tl can be too wide as well as too narrow."], "caution": "Some of these results are doubtful; see the notes after them.", "values": {"largest_longitudinal_e_C_per_m2": null, "largest_longitudinal_d_pC_per_N": null, "largest_shear_d_pC_per_N": null, "size_of_hydrostatic_d_pC_per_N": null, "largest_longitudinal_g_mV_m_per_N": null, "largest_thickness_coupling_k2_percent": null, "largest_shear_thickness_coupling_k2_percent": null, "largest_clamped_film_e31f_C_per_m2": null, "largest_harvesting_figure_GPa": null, "e_C_per_m2": null, "d_pC_per_N": null}, "structure": {"cell": {"a": 7.111, "b": 7.618, "c": 9.038}, "sites": [["Ca", "2a", 0, 0, 0], ["Au", "4h", 0.5, 0.3025, 0], ["Si", "2d", 0, 0.5, 0], ["Te", "8k", 0.2022, 0.31, 0.1677]], "relaxed_in": "r²SCAN+rVV10", "starting_structure": "a calculated one from the Alexandria database"}, "ground_state": {"method": "r²SCAN+rVV10", "program": "dft", "energy_above_hull_meV_per_atom": 96, "magnetic_order": "none"}, "notes_on_the_results": {"notes": ["No reliable coefficients were found. With the atoms free, the lowest eigenvalue of the elastic constants, which counts a shear's constant twice, is −37.1 GPa, and still −10.8 GPa with the vibrations and strains stiffened by their likely error, so in this method the structure is mechanically unstable. The lowest eigenvalue belongs to the strain ε₄, with x along a and y in the plane of a and b. What the strained cells gave in r²SCAN+rVV10 follows. Those numbers are for a cell that is held in this shape, and don't count as results. Elastic constants, with the atoms free and no field: C₁₁ = 69.1, C₁₂ = 11.8, C₁₃ = 23.7, C₂₂ = 41.5, C₂₃ = 17.3, C₃₃ = 23.7, C₄₄ = −18.6, C₅₅ = 15.1 and C₆₆ = −14.7 GPa. Piezoelectric stress coefficients, with x along a and y in the plane of a and b: e₁₄ = 2.04, e₂₅ = 0.11 and e₃₆ = 2.54 C/m².", "The lowest vibration at Γ, at 17 cm⁻¹, is too near zero to tell whether the crystal would distort."]}, "run_times": {"this_property": ["r²SCAN+rVV10 finite-difference Γ-point phonons with their ground state, 2 runs (8 atoms): 3.0 min (144 k-points) and 6.5 min (9×9×9 k-mesh) on 16 vCPUs (Intel Xeon).", "r²SCAN DFPT permittivity and Born charges with their ground state (8 atoms, 144 k-points, further k-points of its own for the field's response): 73 s on 16 vCPUs (Intel Xeon).", "r²SCAN+rVV10 single point with Berry-phase polarisation (8 atoms, 7×7×7 k-mesh): 56 s on 4 vCPUs (Intel Xeon).", "r²SCAN+rVV10 single point with Berry-phase polarisation, 6 runs (8 atoms, 7×7×7 k-mesh): 23 to 31 s each on 16 vCPUs (Intel Xeon), summing to 2.8 min.", "Together these used 3.7 vCPU-hours."]}}